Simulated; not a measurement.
{"formula": "LiTa3O8", "space_group": "C2/c", "property": "point defect", "of": {"defect": "C on O's site", "site": ["O", "8f", 0.1167, 0.1969, 0.6048]}, "method": {"name": "HSE06 supercell at one k-point, with the atoms held where r²SCAN left them after a search in PBEsol, and corrected for its size", "program": "VASP 6.6.1, with our DFT code for the band gap and the permittivities, and pydefect 0.10.1 for the correction"}, "notes": ["In such a compound of Ta, HSE06's gap may be too wide as well as too narrow, and the levels' depths err with it.", "The remaining notes are on the crystal's structure and ground state.", "In a wide-gap oxide of Ti, V, Nb, Ta, Mo or W, the gap in r²SCAN is typically 0 to 15% below the measured edge of absorption, by our tests."], "caution": "Some of these results are doubtful; see the notes after them.", "structure": {"cell": {"a": 9.429, "b": 11.566, "c": 5.045, "beta": 90.94}, "sites": [["Li", "4e", 0, 0.1572, 0.25], ["Ta", "4e", 0, 0.6692, 0.25], ["Ta", "8f", 0.2406, 0.0868, 0.7463], ["O", "8f", 0.1166, 0.3219, 0.0754], ["O", "8f", 0.1167, 0.1969, 0.6048], ["O", "8f", 0.1325, 0.4365, 0.5817], ["O", "8f", 0.1461, 0.0491, 0.064]], "relaxed_in": "r²SCAN", "starting_structure": "a measured one from the Crystallography Open Database"}, "values": {"host_band_gap_eV": 4.94, "stable_charges": [4, 2, -2], "further_charges_may_be_stable": true, "transition_levels": [{"charges": "+4/+2", "above_valence_band_eV": 2.96, "below_conduction_band_eV": 1.98}, {"charges": "+2/-2", "above_valence_band_eV": 3.24, "below_conduction_band_eV": 1.7}]}, "ground_state": {"method": "r²SCAN", "program": "our DFT code", "energy_above_hull_meV_per_atom": 0, "magnetic_order": "none"}, "notes_on_the_results": {"notes": ["Charges from +4 to −2 were calculated, in a supercell of 96 atoms whose images lie 10.1 Å apart. There, at one mean-value k-point, away from Γ, VASP relaxed 23 defect structures with PBEsol, and then, with r²SCAN, the best at each charge that the defect held. A relaxation stops, often at its first step in the second functional, once it is predicted to gain under 4 meV more in the first or 8 meV in the second, and that gain is counted. One that runs out of steps may have up to 50 meV left. The size correction (after Kumagai and Oba) uses a static permittivity of 24 to 30 by axis. Of three sites it is on the one that is lowest at a charge of −2, by 0.31 and 0.47 eV in PBEsol. Its other charges were started only there, and on another site its levels may differ. Of the four sites that O has, only three were calculated.", "VASP then ran HSE06 on seven of the defect's structures and on the perfect cell, with the atoms held. Those are the states that were stable in r²SCAN or might become so, and the hybrid hasn't tested any other charge. The valence-band top is the perfect cell's highest level, moved by r²SCAN's step from its k-point to the true top, and the gap of 4.9 eV is HSE06's by our DFT code. These values leave out spin–orbit coupling, which narrows the ground state's gap by 0.03 eV.", "As the Fermi level rises through the gap, the defect's charge goes from +4 to +2, then −2. (+4/+2) lies 2.96 eV above the valence-band top and 1.98 eV below the conduction-band bottom. It takes more than one electron at once (negative U), and there the charge +3 lies 0.57 eV higher. (+2/−2) lies 3.24 eV above the valence-band top and 1.70 eV below the conduction-band bottom. It takes more than one electron at once (negative U), and there the charge +1 lies 0.16 eV higher, 0 lies 0.31 eV higher and −1 lies 0.29 eV higher.", "Counting from the valence-band top, the study from r²SCAN's energies, in the same gap, has (+4/+2) at 2.84 eV; (+2/−2) at 3.13 eV.", "At a charge of −2, it has 2 Ta at 1.92 Å and 1 Li at 2.22 Å, where O had 2 Ta at 1.86 to 2.04 Å and 1 Li at 2.14 Å, and lies 0.5 Å off the site. At a charge of +2, it has 1 O at 1.28 Å and 1 Ta at 2.11 Å, where O had 2 Ta at 1.86 to 2.04 Å and 1 Li at 2.14 Å (of which 1 Li is now 3.59 Å away and 1 Ta is now 2.24 Å away), and lies 1.2 Å off the site. At a charge of +4, it has 2 O at 1.27 to 1.33 Å, where O had 2 Ta at 1.86 to 2.04 Å and 1 Li at 2.14 Å (of which 1 Li is now 3.42 Å away and 2 Ta are now 2.18 to 2.79 Å away), and lies 1.6 Å off the site.", "At a charge of +4, HSE06 leaves a force of 1.1 eV/Å, net of any in the perfect cell, on an atom, so that state might gain up to some tenths of an eV by relaxing.", "No charge more positive than +4 was calculated, though it may reach one, so a level may be missing. Only the nearest neighbours are listed, so longer bonds may be left out.", "The remaining notes are on the crystal's structure and ground state.", "The crystal's relaxation moved far from the starting structure."], "on_the_method": {"known_error": "Only two deep acceptors' levels were checked, which were 0.06 and 0.13 eV deeper than measured."}}, "run_times": {"this_property": ["Our DFT code, r²SCAN single point (24 atoms, 36 k-points): 11 s on 4 vCPUs (AMD EPYC).", "Our DFT code, HSE06 single point with band energies (24 atoms, 24 k-points, bands at 3 k-points): 90 s on 16 vCPUs (AMD EPYC).", "Our DFT code, r²SCAN single point with band energies (24 atoms, 90 k-points, bands at 4 k-points): 9 s on 16 vCPUs (AMD EPYC).", "Our DFT code, r²SCAN DFPT Γ-point phonons, permittivity and Born charges with their ground state (24 atoms, 36 k-points, further k-points of its own for the field's response): 46 s on 16 vCPUs (AMD EPYC).", "pydefect, finite-size charge corrections, 32 runs: 2 to 3 s each on 4 vCPUs, summing to 67 s.", "Its runs, timed or not, include those on the perfect crystal, and the semilocal search for the defect's structures."]}}